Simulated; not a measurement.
{"formula": "CdIn2GeAs4", "space_group": "I-42m", "property": "self-trapping of a carrier as a small polaron", "of": {"carrier": "hole"}, "method": {"name": "r²SCAN+rVV10 supercell at one k-point, searched from several distortions in PBEsol, with the carrier's self-interaction avoided by taking its energy from an orbital of the distorted, neutral cell and its forces from a run with a twentieth of it", "program": "VASP 6.6.1, with our DFT code for the permittivities", "known_error": "In 34 cases in oxides and halides, of which only three were free holes, it agreed with measurement on whether a carrier traps itself."}, "notes": ["A starting distortion around a single atom was calculated for As and In, and for no other element."], "caution": "The crystal's structure or ground state is in some doubt; see the notes after the results.", "values": {"trapping_energy_eV": 0.0}, "structure": {"cell": {"a": 6.024, "c": 11.69}, "sites": [["Cd", "2a", 0, 0, 0], ["In", "4d", 0, 0.5, 0.25], ["Ge", "2b", 0, 0, 0.5], ["As", "8i", 0.235, 0.235, 0.3811]], "relaxed_in": "r²SCAN+rVV10", "starting_structure": "a calculated one from the Alexandria database"}, "ground_state": {"method": "r²SCAN+rVV10", "program": "our DFT code", "energy_above_hull_meV_per_atom": 6, "magnetic_order": "none"}, "notes_on_the_results": {"notes": ["The supercell has 48 atoms, and its images lie 11.2 Å apart. In that cell, at one mean-value k-point, away from Γ, VASP relaxed two starting distortions with PBEsol, in which none bound the hole, and then the likeliest of them with r²SCAN+rVV10. In r²SCAN+rVV10, at that k-point, the undistorted cell's highest filled orbital is 73% on As, 14% on In, 6% on Ge and 6% on Cd, counting only what lies within spheres about the atoms.", "No self-trapped hole was found. From the likeliest starting structure it spread too far to count as localised in both functionals, even when the forces that it exerts on the atoms were artificially increased. So the trapping energy is given as 0. A large polaron, wider than the cell, isn't ruled out.", "The remaining notes are on the crystal's structure and ground state.", "In r²SCAN+rVV10, a gap as narrow as this crystal's is often half the real one, or less."]}, "run_times": {"this_property": ["Our DFT code, r²SCAN single point, 2 runs (8 atoms): 11 s (75 k-points) and 14 s (200 k-points) on 4 vCPUs (AMD EPYC).", "Our DFT code, r²SCAN single point with band energies, 4 runs (8 atoms, 5×5×5 k-mesh): from 9 s (bands at 3 k-points) to 22 s (bands at 70 k-points) on 4 vCPUs (AMD EPYC), summing to 56 s.", "Our DFT code, r²SCAN DFPT permittivity and Born charges with their ground state (8 atoms, 75 k-points): 11 min on 4 vCPUs (AMD EPYC).", "Our DFT code, r²SCAN DFPT Γ-point phonons with their ground state (8 atoms, 75 k-points): 10 min on 16 vCPUs (AMD EPYC)."]}}